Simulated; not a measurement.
{"formula": "K5NaO2Se", "space_group": "P4/mmm", "property": "electric field gradients and quadrupole couplings", "method": {"name": "r²SCAN+rVV10", "program": "dft", "known_error": "In our tests on 74 crystals, 83 quadrupole couplings of various elements lay typically 10% from the measured ones, and within 25% four times in five, though small ones can be far off."}, "notes": ["The gradients are for atoms at rest. Vzz is the tensor's principal value of largest size. A coupling is the size of eQVzz/h, for the isotope's tabulated quadrupole moment Q (Stone, IAEA, INDC(NDS)-0833, 2021). A site's number counts its element's sites in the structure's order."], "caution": "The crystal's structure or ground state is in some doubt; see the notes after the results.", "structure": {"cell": {"a": 5.143, "c": 9.866}, "sites": [["K", "1a", 0, 0, 0], ["K", "4i", 0, 0.5, 0.2253], ["Na", "1b", 0, 0, 0.5], ["O", "2g", 0, 0, 0.2807], ["Se", "1c", 0.5, 0.5, 0]], "relaxed_in": "r²SCAN+rVV10", "starting_structure": "a calculated one from the Alexandria database"}, "values": {"sites": {"K1": {"Vzz_1e21_V_per_m2": -4.25, "asymmetry": 0.0, "isotope": "39K", "quadrupole_coupling_size_MHz": 6.2, "highest_NQR_line_MHz": 3.1}, "K2": {"Vzz_1e21_V_per_m2": -6.16, "asymmetry": 0.04, "isotope": "39K", "quadrupole_coupling_size_MHz": 8.98, "highest_NQR_line_MHz": 4.49}, "Na": {"Vzz_1e21_V_per_m2": -6.15, "asymmetry": 0.0, "Vzz_axis": "along c (towards a neighbouring O)", "isotope": "23Na", "quadrupole_coupling_size_MHz": 15.5, "highest_NQR_line_MHz": 7.73}, "O": {"Vzz_1e21_V_per_m2": 1.56, "asymmetry": 0.0, "isotope": "17O", "quadrupole_coupling_size_MHz": 0.966, "highest_NQR_line_MHz": 0.29}, "Se": {"Vzz_1e21_V_per_m2": 0.23, "asymmetry": 0.0}}}, "ground_state": {"method": "r²SCAN+rVV10", "program": "dft", "energy_above_hull_meV_per_atom": 50, "magnetic_order": "none"}, "notes_on_the_results": {"notes": ["The remaining notes are on the crystal's structure and ground state.", "At its size, the gap in r²SCAN+rVV10 is typically 20 to 40% too narrow, by our tests, and can be under half the real one."]}, "run_times": {"this_property": ["r²SCAN+rVV10 single point with electric field gradients (9 atoms, 150 k-points): 17 s on 4 vCPUs (Intel Xeon)."]}}